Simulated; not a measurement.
{"formula": "Si", "crystal": "Si", "space_group": "Fd-3m", "property": "how much a point defect lowers the lattice thermal conductivity", "of": {"defect": "Re on Si's site", "site": "8a (0.125, 0.125, 0.125)", "charge": -1, "unpaired_electrons": 0, "guest's_distance_from_that_site_in_r²SCAN_Å": 0.01, "masses_amu": {"Re": 186.2, "Si": 28.1}, "1e20_per_cm3_as_percent_of_the_atoms": 0.2}, "series": ["Defects on Si's site in Si, at a charge of −1, as scatterers of heat", "Re on Si's site in Si, at each charge, as a scatterer of heat", "Re on Si's site in different crystals, at a charge of −1, as a scatterer of heat"], "method": {"programs": "VASP 6.6.1 for the forces, phono3py 4.13 for three-phonon scattering and the Boltzmann equation, FourPhonon 1.3 for four-phonon scattering, and our own scripts for the sum over the three lowest branches, isotope scattering (by Tamura's formula), relaxations, force constants and T-matrix", "steps": ["The defect's spin and starting structure were taken from a separate search of ours in VASP, among several structures. By that search's energies in r²SCAN, set against HSE06's band edges, this is its stable charge for Fermi levels from 0.48 to 1.14 eV above the valence-band top, in a gap of 1.14 eV.", "It was relaxed in r²SCAN in supercells of 64 and 216 sites, and from r²SCAN's structure in HSE06 and in PBEsol in 64, each at that method's own lattice constants, in a uniform background charge. Since one k-point can distort a defect in the small supercell, r²SCAN relaxed it there with 4 symmetric ones, and the force that one alone then leaves was taken out of the other two methods' relaxations. Its distances and stretching constants are given for the large supercell in r²SCAN, and for the small one in the other two.", "In each of those, force constants were calculated for the guest and its first neighbours, and for any far-moved or spin-bearing atoms and their neighbours, by moves of ±0.02 Å, with symmetry used for equivalent atoms. In r²SCAN's small supercell that was done for the nearest 17 atoms, out to about the second neighbours, and every method takes the outer ones' part from there. HSE06 and PBEsol take the change from the small supercell to the large one from r²SCAN. Further out, to about 11 Å, the change in the force constants comes from the defect's strain and the pure crystal's third-order constants.", "Each phonon's rate of scattering is the T-matrix's, which holds to all orders for one defect in an endless crystal (after Mingo and others, 2010). It's averaged over the defect's orientations, multiplied by the concentration, and added to the phonon's other rates. A rate that is given for a frequency is a weighted mean over the phonons within about 12% of it, each scaled to it as the fourth power (or within about 20% and as the square, for the pure crystal's). So near a sharp resonance it can be far from the rate at that very frequency. Mass and bonds interfere, so their separate parts don't add up to the whole. A resonance here is a frequency at which one scattering channel's phase shift rises through an odd multiple of π/2, where that channel scatters as strongly as it can. It may be sharp or very broad, and is counted only if the shift goes on by at least 0.1π before it falls back. The shifts are found with the crystal's spectrum smoothed over about 0.2% of its highest frequency, so a resonance that needs a sharper feature of that spectrum, such as a flat band's edge, isn't counted. In 200 tests on coarser grids of frequencies and wavevectors, 96% gave the same result within 3%. In the others the lowest resonance moved by up to 60%, or was found on only one grid.", "The pure crystal was relaxed in each method, at 0 K and with no thermal expansion. HSE06's was relaxed in r²SCAN with the hybrid's change in the forces and stress added, as found in a supercell of 64 atoms.", "Its harmonic force constants come from moving each atom by ±0.02 Å, in r²SCAN in a supercell of 216 atoms. HSE06's and PBEsol's are those, plus the method's own difference from r²SCAN in 64 atoms. Each supercell has one k-point, away from Γ, and a cutoff of 420 eV.", "Its third- and fourth-order constants were fitted to the forces in small, randomly shaken supercells, in r²SCAN and in PBEsol. HSE06 has no fit of its own. It takes r²SCAN's, with the third order multiplied by 1.02, the ratio of the two methods' cubic forces in one shaken supercell.", "The conductivity is the lattice's alone, with three-phonon, four-phonon and natural isotope scattering, and is a mean over directions unless one is named. Relaxation times were summed over a mesh of 29,791 wavevectors, except in the three lowest branches, which our own script summed over 6,000 distinct ones that crowd towards Γ. There the three- and four-phonon rates are interpolated, with the three-phonon ones near Γ calculated on meshes two and four times as fine. For longer waves than were calculated, both are taken to fall as the square of the frequency. What the full solution of the Boltzmann equation adds to the relaxation times' result was taken from a mesh of 9,261 wavevectors, and the tunnelling between branches was added."], "known_error": "This method missed our pass mark against measurements at 300 K. For 11 impurities that give few free carriers, r²SCAN's added thermal resistivity is typically off by a factor of 1.6, either way, where the mark was 1.5. The worst three are off by 2.5 to 3, and the conductivity itself typically by 22%. Of 21 pairs of their samples that differ clearly, 15 are in the right order. A twelfth impurity gave no result. It's much worse for dopants that give free carriers. For five in Si, 3C-SiC and GaN, the measured added resistivity is typically four times r²SCAN's, and can be far more, probably because the carriers' own scattering is left out. So these values aren't those of a crystal with that many free carriers. The change in the force constants is cut off beyond the nearest atoms, in every method alike. Against r²SCAN's own forces for a frozen sound wave, on ten dopants, that put the bonds' part of the scattering off by about 10% in the middle of the acoustic band, and by a typical factor of 1.5 (2.7 at worst) at the lowest frequencies tested, either way. Against published calculations of 12 defects, r²SCAN's added resistivity is within 40% for nine. For three shallow dopants it's about two to four times smaller than theirs, which we haven't explained."}, "results": {"r²SCAN": {"mean_conductivity_at_300_K_without_free_carriers_W_per_m_K": {"pure": 159, "1e17 per cm³": 157, "1e18 per cm³": 148, "1e19 per cm³": 115, "1e20 per cm³": 54.5, "1e21 per cm³": 14.4}, "defects_per_cm3_that_lower_it_by": {"a tenth": 1.7e+18, "half": 4.1e+19}, "with_1e20_defects_per_cm3": {"fall_at_300_K_percent": 66, "added_thermal_resistivity_at_300_K_m_K_per_kW": 12, "conductivity_at_300_K_with_part_of_the_scattering_W_per_m_K": {"the change of mass alone": 56.5, "the change of the bonds alone": 124}, "other_conductivities_W_per_m_K": {"at 200 K": {"pure": 285, "with_defects": 70.1}, "at 400 K": {"pure": 110, "with_defects": 45.5}, "at 600 K": {"pure": 67.1, "with_defects": 34.1}, "with boundaries that limit free paths to 20 nm, at 300 K": {"pure": 17.9, "with_defects": 13.1}, "with boundaries that limit free paths to 100 nm, at 300 K": {"pure": 46.2, "with_defects": 24.3}, "with boundaries that limit free paths to 1000 nm, at 300 K": {"pure": 95.0, "with_defects": 34.5}}, "below_which_half_of_the_heat_is_carried_by_relaxation_times_at_300_K": {"frequency_THz": {"pure": 3.1}, "free_path_nm": {"pure": 370}}, "mean_scattering_rates_of_phonons_at_300_K_per_ns": {"1 THz": {"by_the_defects": 1.2, "by_their_mass_alone": 1.1, "by_their_bonds_alone": 0.027, "in_the_pure_crystal": 0.95}, "1.5 THz": {"by_the_defects": 10, "by_their_mass_alone": 9.9, "by_their_bonds_alone": 0.14, "in_the_pure_crystal": 2.5}, "2 THz": {"by_the_defects": 110, "by_their_mass_alone": 100, "by_their_bonds_alone": 0.5, "in_the_pure_crystal": 5.5}, "3 THz": {"by_the_defects": 150, "by_their_mass_alone": 170, "by_their_bonds_alone": 5.4, "in_the_pure_crystal": 14}, "4 THz": {"by_the_defects": 110, "by_their_mass_alone": 78, "by_their_bonds_alone": 51, "in_the_pure_crystal": 41}, "6 THz": {"by_the_defects": 91, "by_their_mass_alone": 73, "by_their_bonds_alone": 41, "in_the_pure_crystal": 53}}}, "lowest_resonance": {"frequency_THz": 2.5}, "the_guest's_neighbours": [{"to": "4 Si", "distance_Å": 2.34, "stretching_constant_eV_per_Å2": 12.3}], "Si's_neighbours_in_the_pure_crystal": [{"to": "4 Si", "distance_Å": 2.36, "stretching_constant_eV_per_Å2": 7.8}], "principal_stiffnesses_against_moving_that_atom_alone_eV_per_Å2": {"Re": [22.0, 22.0, 22.0], "Si in the pure crystal": [13.8, 13.8, 13.8]}}, "HSE06": {"mean_conductivity_at_300_K_without_free_carriers_W_per_m_K": {"pure": 167, "1e17 per cm³": 166, "1e18 per cm³": 155, "1e19 per cm³": 120, "1e20 per cm³": 56.2, "1e21 per cm³": 14.9}, "defects_per_cm3_that_lower_it_by": {"a tenth": 1.6e+18, "half": 3.9e+19}, "with_1e20_defects_per_cm3": {"fall_at_300_K_percent": 66, "added_thermal_resistivity_at_300_K_m_K_per_kW": 12, "conductivity_at_300_K_with_part_of_the_scattering_W_per_m_K": {"the change of mass alone": 58.5, "the change of the bonds alone": 129}, "other_conductivities_W_per_m_K": {"at 200 K": {"pure": 302, "with_defects": 72.5}, "at 400 K": {"pure": 116, "with_defects": 47.0}, "at 600 K": {"pure": 70.9, "with_defects": 35.4}, "with boundaries that limit free paths to 20 nm, at 300 K": {"pure": 18.1, "with_defects": 13.2}, "with boundaries that limit free paths to 100 nm, at 300 K": {"pure": 46.6, "with_defects": 24.5}, "with boundaries that limit free paths to 1000 nm, at 300 K": {"pure": 97.0, "with_defects": 35.0}}, "below_which_half_of_the_heat_is_carried_by_relaxation_times_at_300_K": {"frequency_THz": {"pure": 3.0}, "free_path_nm": {"pure": 440}}, "mean_scattering_rates_of_phonons_at_300_K_per_ns": {"1 THz": {"by_the_defects": 1.2, "by_their_mass_alone": 1.1, "by_their_bonds_alone": 0.028, "in_the_pure_crystal": 0.88}, "1.5 THz": {"by_the_defects": 10, "by_their_mass_alone": 9.7, "by_their_bonds_alone": 0.15, "in_the_pure_crystal": 2.3}, "2 THz": {"by_the_defects": 120, "by_their_mass_alone": 100, "by_their_bonds_alone": 0.52, "in_the_pure_crystal": 5.0}, "3 THz": {"by_the_defects": 140, "by_their_mass_alone": 170, "by_their_bonds_alone": 6.1, "in_the_pure_crystal": 13}, "4 THz": {"by_the_defects": 110, "by_their_mass_alone": 77, "by_their_bonds_alone": 62, "in_the_pure_crystal": 39}, "6 THz": {"by_the_defects": 92, "by_their_mass_alone": 73, "by_their_bonds_alone": 43, "in_the_pure_crystal": 56}}}, "lowest_resonance": {"frequency_THz": 2.4}, "the_guest's_neighbours": [{"to": "4 Si", "distance_Å": 2.34, "stretching_constant_eV_per_Å2": 12.6}], "Si's_neighbours_in_the_pure_crystal": [{"to": "4 Si", "distance_Å": 2.35, "stretching_constant_eV_per_Å2": 8.1}], "principal_stiffnesses_against_moving_that_atom_alone_eV_per_Å2": {"Re": [22.4, 22.4, 22.4], "Si in the pure crystal": [14.3, 14.3, 14.3]}}, "PBEsol": {"mean_conductivity_at_300_K_without_free_carriers_W_per_m_K": {"pure": 127, "1e17 per cm³": 126, "1e18 per cm³": 118, "1e19 per cm³": 92.3, "1e20 per cm³": 46.3, "1e21 per cm³": 13.1}, "defects_per_cm3_that_lower_it_by": {"a tenth": 1.6e+18, "half": 4.4e+19}, "with_1e20_defects_per_cm3": {"fall_at_300_K_percent": 64, "added_thermal_resistivity_at_300_K_m_K_per_kW": 14, "conductivity_at_300_K_with_part_of_the_scattering_W_per_m_K": {"the change of mass alone": 48.6, "the change of the bonds alone": 97.1}, "other_conductivities_W_per_m_K": {"at 200 K": {"pure": 231, "with_defects": 61.0}, "at 400 K": {"pure": 87.3, "with_defects": 37.9}, "at 600 K": {"pure": 52.9, "with_defects": 27.9}, "with boundaries that limit free paths to 20 nm, at 300 K": {"pure": 15.3, "with_defects": 11.5}, "with boundaries that limit free paths to 100 nm, at 300 K": {"pure": 36.2, "with_defects": 20.4}, "with boundaries that limit free paths to 1000 nm, at 300 K": {"pure": 73.1, "with_defects": 28.9}}, "below_which_half_of_the_heat_is_carried_by_relaxation_times_at_300_K": {"frequency_THz": {"pure": 2.6}, "free_path_nm": {"pure": 540}}, "mean_scattering_rates_of_phonons_at_300_K_per_ns": {"1 THz": {"by_the_defects": 1.6, "by_their_mass_alone": 1.5, "by_their_bonds_alone": 0.051, "in_the_pure_crystal": 1.1}, "1.5 THz": {"by_the_defects": 17, "by_their_mass_alone": 15, "by_their_bonds_alone": 0.28, "in_the_pure_crystal": 2.8}, "2 THz": {"by_the_defects": 370, "by_their_mass_alone": 270, "by_their_bonds_alone": 1.1, "in_the_pure_crystal": 6.3}, "3 THz": {"by_the_defects": 87, "by_their_mass_alone": 79, "by_their_bonds_alone": 37, "in_the_pure_crystal": 21}, "4 THz": {"by_the_defects": 110, "by_their_mass_alone": 50, "by_their_bonds_alone": 91, "in_the_pure_crystal": 66}, "6 THz": {"by_the_defects": 86, "by_their_mass_alone": 59, "by_their_bonds_alone": 61, "in_the_pure_crystal": 84}}}, "lowest_resonance": {"frequency_THz": 2.2}, "the_guest's_neighbours": [{"to": "4 Si", "distance_Å": 2.33, "stretching_constant_eV_per_Å2": 12.6}], "Si's_neighbours_in_the_pure_crystal": [{"to": "4 Si", "distance_Å": 2.35, "stretching_constant_eV_per_Å2": 7.7}], "principal_stiffnesses_against_moving_that_atom_alone_eV_per_Å2": {"Re": [21.5, 21.5, 21.5], "Si in the pure crystal": [13.1, 13.1, 13.1]}}}, "agreement": "At 300 K, 1e20 of these defects per cm³ lower the mean conductivity by 66% in r²SCAN, 66% in HSE06 and 64% in PBEsol. So the methods agree closely on the added resistivity, whose largest value is 1.16 times the smallest. Beside that of the Si that it replaces, the guest's mean stiffness is 60% higher in r²SCAN, 57% higher in HSE06 and 64% higher in PBEsol. In every method the change of mass alone scatters more than that of the bonds. The lowest resonance is at 2.5 THz in r²SCAN, 2.4 THz in HSE06 and 2.2 THz in PBEsol.", "structure": {"host": {"cell_in_Å": {"r²SCAN": {"a": 5.44}, "HSE06": {"a": 5.432}, "PBEsol": {"a": 5.436}}, "sites_in_r²SCAN": [["Si", "8a", 0.125, 0.125, 0.125]], "origin_choice": 2, "starting_structure": "a measured one from the Crystallography Open Database"}, "the_guest's_place_in_r²SCAN_as_fractions_of_the_cell": [0.124, 0.126, 0.126], "nearby_atoms_in_r²SCAN_in_Å_from_the_guest_with_x_along_a_and_y_in_the_plane_of_a_and_b": [["Re", 0.0, 0.0, 0.0], ["Si", 1.36, -1.36, 1.34], ["Si", 1.36, 1.34, -1.36], ["Si", -1.35, 1.35, 1.35], ["Si", -1.34, -1.36, -1.36], ["Si", 0.0, 2.72, 2.72], ["Si", -2.72, -2.73, 0.0], ["Si", -2.72, 0.0, 2.72], ["Si", 2.73, 2.72, 0.0], ["Si", 0.0, 2.72, -2.73], ["Si", -2.72, 0.0, -2.73], ["Si", -2.72, 2.72, 0.0], ["Si", 0.0, -2.73, 2.72], ["Si", 2.73, 0.0, 2.72], ["Si", 0.0, -2.73, -2.73], ["Si", 2.73, 0.0, -2.73], ["Si", 2.73, -2.73, 0.0]]}, "notes": {"on all the methods": ["These values are for this defect alone, spread at random, with no clusters or precipitates. The higher concentrations may be far more than the crystal can dissolve.", "A charged defect comes with free carriers or with other defects that balance its charge, and their own scattering is left out, as is any heat that carriers conduct. For a shallow dopant, the free carriers can scatter more than the dopant does.", "Spin–orbit coupling is left out.", "In r²SCAN, the added resistivity at 1e20 per cm³ changes by 2.5% without the finest mesh of wavevectors, by relaxation times, and by 0.86% if the second neighbours' own force constants come from the strain alone.", "In the small supercell, one k-point leaves a force of up to 0.12 eV/Å in r²SCAN on the structure that was relaxed with several. So the defect feels its periodic images strongly there, and the other methods' differences from r²SCAN are less sure.", "The pure crystal's own force constants and scattering rates were calculated once beforehand, in 83 core-hours, which the runs below leave out.", "VASP prints its BRMIX warning once in a charged cell's first, rough run, since that starts from neutral atoms' density. That one is harmless."]}, "run_times": ["r²SCAN relaxation in VASP, 2 runs (64 to 216 atoms): 922 to 3,186 s each on 32 vCPUs (AMD EPYC).", "r²SCAN relaxation in VASP (64 atoms): 410 s on 16 vCPUs (Intel Xeon).", "r²SCAN force constants in VASP (64 atoms): 626 s on 16 vCPUs (AMD EPYC).", "the change in the force constants, and the supercell's stability, 4 runs: 1 to 2 s each on 4 vCPUs (AMD EPYC).", "r²SCAN force constants in VASP, 2 runs (216 atoms): 5,152 to 12,168 s each on 32 vCPUs (AMD EPYC, Intel Xeon).", "the change in the force constants, matched between the supercells, 3 runs: 1 to 2 s each on 4 vCPUs (Intel Xeon).", "the T-matrix, and the Boltzmann equation in phono3py, 3 runs: 371 to 424 s each on 16 vCPUs (AMD EPYC, Intel Xeon).", "the scattering's phase shifts, for any resonances, 3 runs: 69 to 102 s each on 16 vCPUs (Intel Xeon).", "HSE06 relaxation in VASP (64 atoms): 1,677 s on 16 vCPUs (AMD EPYC).", "HSE06 force constants in VASP (64 atoms): 7,072 s on 16 vCPUs (AMD EPYC).", "PBEsol relaxation in VASP (64 atoms): 108 s on 16 vCPUs (AMD EPYC).", "PBEsol force constants in VASP (64 atoms): 414 s on 16 vCPUs (Intel Xeon)."]}